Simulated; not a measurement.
{"material": "amorphous Ge₁₉Te₄₂S₃₉", "nominal_atomic_percent": {"Ge": 19.0, "S": 39.0, "Te": 42.0}, "how_its_cells_were_made": "A learned potential (a NEP) cooled 6 melts of about 100 atoms (starting temperature 1200 K) at 0.7 K/ps, under 0.3 GPa, and another, PET-MAD, annealed them. VASP, in r²SCAN+rVV10 without spin, then relaxed each glass's atoms and volume at 0 K. The melts were cooled under a load, which was chosen to bring six trial glasses near their measured densities. So fast a quench leaves more disorder than a real glass has, and the composition may really crystallise or unmix.", "caution": "Some of these results are doubtful; see the notes after them.", "cell": "Number 3 of 6. One cell's values scatter about the glass's.", "atoms_in_the_cell": {"Ge": 19, "S": 39, "Te": 42}, "structure": {"method": "A learned potential's quench, last relaxed in r²SCAN+rVV10 by our DFT code.", "cubic_cell_side_angstrom": 14.606, "positions_angstrom": {"Ge": [[8.49, 2.82, 5.37], [0.0, 10.17, 13.54], [4.96, 6.3, 13.63], [9.05, 13.34, 0.56], [12.73, 1.01, 12.08], [5.99, 12.47, 13.61], [8.96, 2.32, 1.92], [2.32, 7.58, 13.28], [14.2, 13.61, 13.65], [12.61, 4.39, 12.03], [8.91, 10.81, 12.71], [4.26, 3.28, 11.14], [4.03, 5.52, 8.37], [6.17, 4.08, 6.76], [4.43, 0.4, 11.63], [9.3, 5.24, 1.48], [2.63, 12.38, 12.82], [8.09, 7.6, 13.91], [13.68, 7.1, 12.3]], "S": [[9.74, 6.05, 14.01], [1.17, 11.0, 11.83], [13.88, 2.75, 11.26], [12.95, 0.74, 14.31], [9.96, 10.16, 10.88], [13.75, 13.76, 11.46], [3.62, 13.06, 10.94], [3.96, 4.32, 6.46], [13.44, 5.46, 13.82], [7.49, 3.91, 1.43], [1.1, 7.28, 11.46], [7.32, 4.7, 4.96], [12.6, 6.11, 10.6], [9.11, 6.94, 2.8], [10.79, 3.63, 1.97], [6.0, 0.04, 13.15], [7.36, 7.75, 11.81], [3.33, 7.57, 8.27], [10.62, 1.24, 11.43], [6.84, 11.23, 11.97], [1.33, 8.9, 0.21], [12.8, 9.06, 12.83], [2.87, 4.57, 10.04], [4.09, 11.42, 14.19], [2.94, 5.73, 14.4], [1.74, 13.99, 14.08], [9.93, 12.73, 13.18], [6.28, 5.4, 8.58], [7.13, 2.08, 7.01], [13.6, 11.76, 0.13], [5.37, 1.66, 10.03], [9.09, 9.5, 14.52], [7.04, 12.41, 0.97], [6.34, 7.11, 0.62], [2.98, 1.93, 12.39], [8.44, 1.23, 3.77], [4.3, 8.05, 12.37], [8.96, 0.95, 0.15], [13.07, 7.98, 6.07]], "Te": [[14.1, 1.06, 6.74], [10.51, 12.83, 2.6], [13.6, 12.15, 4.46], [6.74, 9.32, 8.88], [10.93, 3.23, 6.2], [1.76, 0.75, 8.62], [5.26, 10.0, 3.51], [3.4, 2.86, 2.81], [10.67, 10.86, 7.06], [1.09, 2.48, 1.41], [12.71, 11.97, 8.58], [3.09, 13.21, 2.71], [3.36, 13.06, 5.45], [4.72, 10.76, 7.94], [11.2, 6.99, 4.59], [11.71, 8.74, 2.49], [5.68, 13.44, 8.28], [0.21, 4.82, 7.47], [12.11, 0.19, 8.4], [0.58, 3.96, 4.83], [8.7, 4.37, 10.21], [2.68, 9.68, 4.5], [2.78, 7.24, 3.1], [7.27, 12.41, 5.1], [0.25, 6.23, 3.35], [3.03, 1.16, 6.29], [6.23, 7.81, 4.88], [9.52, 7.7, 10.8], [0.1, 0.37, 2.95], [6.13, 4.23, 12.65], [1.01, 7.43, 7.2], [8.23, 13.16, 9.0], [9.06, 10.79, 3.7], [0.4, 12.06, 6.79], [4.8, 0.61, 2.0], [9.33, 13.77, 6.47], [10.16, 5.17, 8.05], [12.29, 0.99, 4.23], [10.18, 3.36, 12.55], [14.19, 9.76, 3.16], [11.96, 8.6, 8.1], [8.2, 8.57, 6.6]]}}, "density": {"method": "The volume that VASP's r²SCAN+rVV10 gave after the learned potential's quench.", "known_error": "It was about 4% under the measured density in 32 chalcogenide glasses and films.", "g_per_cm3": 4.26}, "thermal_conductivity": {"method": "Calculated by the harmonic theory of Allen and Feldman, in r²SCAN+rVV10 without spin, by our plane-wave PAW DFT code. That relaxed the cell's atoms again at its volume, to 0.003 eV/Å, and found its force constants by perturbation theory, at 300 eV and Γ. They were interpolated to 4×4×4 wavevectors. The long-ranged forces of the Born charges are left out in this cell, where the filled and empty levels at that k-point, which may be a defect's, lie within 0.5 eV, and the levels there are smeared by 0.05 eV. A mode's diffusivity sums its couplings to the others by the heat flux, and we gave that sum's delta function a Gaussian's standard deviation of 0.44 meV, which is four spacings of the lower half of the modes. The modes have Bose–Einstein statistics, and the structure is frozen at every temperature. Anharmonicity, the long free paths of sound waves, any electrons' heat and a film's interfaces are left out.", "known_error": "It usually reads low, and it failed its check on changes. For about 35 chalcogenide glasses and films at room temperature, it gave a median of about 0.75 of the measured value, and 0.6 to 1.15 for eight in ten. Most bulk selenides read about 0.7, as did Ge₂Sb₂Te₅, the best-measured film, while one laboratory's films and two Te-rich glasses mostly read high. It followed the changes among bulk Ge–Ga–Se glasses, but among like tellurides it did worse than assuming none. Other temperatures are unchecked, and many such glasses soften or crystallise below 600 K.", "at_300_k_w_per_m_k": 0.157, "along_x_y_and_z_at_300_k_w_per_m_k": [0.158, 0.206, 0.108], "by_temperature_w_per_m_k": {"100 K": 0.138, "150 K": 0.148, "200 K": 0.153, "250 K": 0.156, "300 K": 0.157, "400 K": 0.159, "500 K": 0.16, "600 K": 0.16}}, "notes_on_the_results": {"caution": ["Some or all of this glass's cells have partly unmixed, into domains about as wide as a cell. So the values can depend on the cell's size, and needn't be a uniform glass's. "]}, "run_times": ["r²SCAN+rVV10 relaxation, perturbation theory and Allen–Feldman sums in our DFT code (100 atoms): 808 s on 16 vCPUs (AMD EPYC)."]}